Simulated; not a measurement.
{"formula": "Ca2NiRhSi2", "space_group": "P-4m2", "property": "magnetic ground state among collinear orders", "method": {"name": "r²SCAN", "program": "dft", "known_error": "On metals of V to Ni other than oxides and halides in our tests, it told rightly whether a magnet has a net moment or is an antiferromagnet in 82 of 96, made strong magnets' net moments 14% too large on average, and gave moments to 13 of 22 that have no magnetic order. Its competing phases and elements may have used any of our builds. Put on one zero, their energies agreed within 0.13 meV per atom in nine of ten, but about one magnetic run in fifty ended in another state."}, "notes": ["The moments are spins alone, and a site's is that within a sphere whose radius is about 0.4 of its atom's shortest bond.", "The polarisation is averaged over about 0.1 eV.", "Moments that are too large can reverse the polarisation's sign, as they do in iron.", "In our tests r²SCAN made most magnetic metals' net moments too large, a few by over half. A weak moment can be several times too large, and even a large one may not be real."], "caution": "Some of these results are doubtful; see the notes after them.", "structure": {"cell": {"a": 4.08, "c": 6.843}, "sites": [["Ca", "2g", 0, 0.5, 0.3287], ["Ni", "1a", 0, 0, 0], ["Rh", "1b", 0.5, 0.5, 0], ["Si", "2g", 0, 0.5, 0.8186]], "relaxed_in": "r²SCAN", "starting_structure": "a calculated one from the Open Quantum Materials Database"}, "values": {"magnetic_order": "ferromagnetic", "kind_of_order_is_decided_in_this_method": false, "net_moment_μB_per_formula_unit": 0.74, "magnetisation_T": 0.076, "site_moments_μB": {"Ni": 0.41, "Rh": 0.22}, "spin_polarisation_at_fermi_level_percent": 4, "list_of_orders": [{"order": "spins opposed in all of the Ni–Ni pairs at 6.84 Å", "energy_meV_per_magnetic_atom": -0.8}, {"order": "parallel spins", "energy_meV_per_magnetic_atom": 0}, {"order": "no moments", "energy_meV_per_magnetic_atom": 9.0}]}, "ground_state": {"method": "r²SCAN", "program": "dft", "energy_above_hull_meV_per_atom": 55}, "notes_on_the_results": {"notes": ["By their coarse meshes of k-points, the list's energies can be several meV off.", "The magnetic order is undecided, since the lowest states are too close to rank with confidence. One of them has opposed spins and no net moment, and the values are for another. DFT often gives a metal weak moments that the real one lacks, so this one's may not be real.", "This is the lowest state found from 11 collinear starts. The list's distances and energies, per Ni or Rh atom, are from rougher runs with fewer k-points, on the structure relaxed from parallel spins. With the full k-points, and relaxed only where that promised a gain, the best other state lies 0.3 meV per Ni or Rh atom higher."]}}